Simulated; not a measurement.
{"formula": "Y5Sc4Pt4", "space_group": "I4/m", "property": "relaxed structure and formation energy", "method": {"name": "r²SCAN", "program": "dft", "known_error": "On alloys and other crystals with few anions or none in our tests, it missed measured formation enthalpies by 0.05 eV per atom and volumes by 1.5% on average. Its competing phases and elements may have used any of our builds. Put on one zero, their energies agreed within 0.13 meV per atom in nine of ten, but about one magnetic run in fifty ended in another state."}, "notes": ["A learned potential took the relaxation's first steps, and DFT finished it. No distortion of lower symmetry was looked for, except any that an order of spins or orbitals brings, so the crystal may be unstable against one.", "The values with spin–orbit coupling rest on a further run, with no atom moved and the spins started along c. All the others leave it out.", "The hull is built from a list of measured and predicted phases of these elements, in the same method. Most of those were relaxed by a learned potential and then loosely by DFT, which in a few left the potential's cell as it was.", "In our tests the cohesive energies of 22 transition metals missed by 0.4 eV per atom on average, and a compound carries its elements' errors in proportion.", "The states at the Fermi level are averaged over about 0.1 eV.", "A label such as Y1 counts that element's sites, in the structure's order.", "The formation energy is relative to hcp Y (ferromagnetic in r²SCAN, unlike the real metal; the moments lower that metal by about 40 meV per Y atom), hcp Sc (ferromagnetic in r²SCAN, unlike the real metal; the moments lower that metal by about 40 meV per Sc atom) and fcc Pt.", "Our list of phases has no other structure of this formula, so none was compared."], "caution": "Some of these results are doubtful; see the notes after them.", "structure": {"cell": {"a": 11.509, "c": 4.567}, "sites": [["Y", "2a", 0, 0, 0], ["Y", "8h", 0.3095, 0.3719, 0], ["Sc", "8h", 0.1038, 0.5943, 0], ["Pt", "8h", 0.0789, 0.2576, 0]], "relaxed_in": "r²SCAN", "before_relaxation": {"source": "a calculated one from the Alexandria database", "space_group": "I4/m", "cell": {"a": 11.527, "c": 4.577}, "sites": [["Y", "2a", 0, 0, 0], ["Y", "8h", 0.3092, 0.3724, 0], ["Sc", "8h", 0.104, 0.5934, 0], ["Pt", "8h", 0.0786, 0.2564, 0]]}}, "values": {"formation_energy_eV_per_atom": -0.923, "energy_above_hull_meV_per_atom": 53, "cohesive_energy_eV_per_atom": 5.49, "band_gap_eV": 0.0, "states_at_fermi_level_per_eV_per_atom": 1.0, "unenhanced_sommerfeld_coefficient_mJ_per_K2_per_mol_of_atoms": 2.36, "density_g_per_cm3": 7.71, "volume_Å3_per_atom": 23.27, "magnetic_order": "ferromagnetic", "kind_of_order_is_decided_in_this_method": true, "net_moment_μB_per_formula_unit": 1.07, "formation_energy_with_spin_orbit_eV_per_atom": -0.922, "band_gap_with_spin_orbit_eV": 0.0, "states_at_fermi_level_with_spin_orbit_per_eV_per_atom": 0.95, "dimensions_of_bonding": 3, "is_polar": false, "nearest_neighbours_Å": {"Sc–Pt": 2.71, "Y–Pt": 2.96}, "neighbours": {"Y1": "4 Pt at 3.10 Å and 8 Y at 3.49 Å [cuboctahedron]", "Y2": "5 Pt (1 at 2.96, 2 at 3.01 and 2 at 3.39 Å), 4 Sc (1 at 3.28, 2 at 3.38 and 1 at 3.49 Å) and 4 Y (2 at 3.49 and 2 at 3.74 Å)", "Sc": "3 Pt (1 at 2.71 and 2 at 2.79 Å), 5 Sc at 3.23 Å and 4 Y (1 at 3.28, 2 at 3.38 and 1 at 3.49 Å)", "Pt": "3 Sc (1 at 2.71 and 2 at 2.79 Å) and 6 Y at 2.96 to 3.39 Å"}, "lowest_mixture_of_other_formulas": [{"formula": "YScPt", "space_group": "Pnma", "share_of_atoms": 0.923, "formation_energy_eV_per_atom": -1.057, "structure_is_from": "our own calculations"}, {"formula": "Y", "share_of_atoms": 0.077}], "energy_above_that_mixture_meV_per_atom": 53}, "notes_on_the_results": {"notes": ["The relaxed crystal is itself among the listed phases, one from Alexandria.", "DFT often gives a metal weak moments that the real one lacks, so this one's may not be real."]}, "run_times": {"relaxation_and_ground_state": ["The learned potential PET-MAD, first guess at the structure, which DFT may not use (13 atoms): 17 s on 4 vCPUs (AMD EPYC).", "r²SCAN single point, 2 runs (13 atoms): 15 s (160 k-points, light settings) and 20 s (45 k-points, spin-polarised) on 4 vCPUs (AMD EPYC).", "r²SCAN single point, 12 runs (13 atoms): from 11 s to 34 s (both of those: 160 k-points, spin-polarised, light settings) on 16 vCPUs, summing to 3.4 min.", "r²SCAN relaxation, 2 runs (13 atoms): 19 s (324 k-points, 4 steps) and 33 s (160 k-points, spin-polarised, 5 steps) on 16 vCPUs (AMD EPYC).", "r²SCAN single point with band energies (13 atoms, 324 k-points, bands at 96 k-points, spin-polarised): 35 s on 16 vCPUs (AMD EPYC).", "r²SCAN single point with density of states (13 atoms, 81 k-points, 648-point k-mesh for the density of states, spin-polarised): 18 s on 16 vCPUs (AMD EPYC).", "r²SCAN+SOC single point with density of states (13 atoms, 81 k-points, 648-point k-mesh for the density of states): 66 s on 16 vCPUs (AMD EPYC).", "Together these used 1.7 vCPU-hours."]}}